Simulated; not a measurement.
{"formula": "Ag2ZnSiS4", "space_group": "Pc", "property": "surface energy and band edges", "of": {"face": "(0 1 0)", "termination": "S, with AgZnS at 0.15 Å beneath it as cut"}, "method": {"name": "r²SCAN on a slab, with HSE06 for the band edges that are marked so", "program": "dft", "known_error": "In our tests on ten faces, ionisation energies were on average 0.4 eV off in HSE06 and 0.8 in r²SCAN, and up to 1.1 and 1.7 too low (MgO), and seven faces' affinities 0.3 and 0.4 eV off on average, and up to 0.9 and 1.2; the surface energy is untested."}, "notes": ["The cut breaks 3.9 Ag–S (2.58 Å) and 3.9 Zn–S (2.35 Å) bonds per nm², for the two new faces together.", "The slab is bare and stoichiometric. A learned potential (PET-OMat) chose its cut and starting positions, from which r²SCAN relaxed it, with its middle held. A reconstruction may have been missed.", "The remaining notes are on the crystal's structure and ground state.", "r²SCAN puts Cu's and Ag's filled d levels too high, so such a compound's gap is typically 0.6 to 1.1 eV too narrow, and can close."], "structure": {"cell": {"a": 6.427, "b": 6.551, "c": 10.162, "beta": 128.79}, "sites": [["Ag", "2a", 0, 0.1533, 0], ["Ag", "2a", 0.2337, 0.3202, 0.7472], ["Zn", "2a", 0.7421, 0.3143, 0.2419], ["Si", "2a", 0.4978, 0.1838, 0.4949], ["S", "2a", 0.1528, 0.1996, 0.4813], ["S", "2a", 0.4096, 0.3156, 0.2731], ["S", "2a", 0.6123, 0.1267, 0.0072], ["S", "2a", 0.8165, 0.3403, 0.7187]], "relaxed_in": "r²SCAN", "starting_structure": "a calculated one from the Materials Project", "slab": {"atoms": 48, "thickness_A": 19.7, "surface_cell": {"a": 6.43, "b": 7.92, "gamma": 90.4}}}, "values": {"surface_energy_J_per_m2": 0.28, "ionisation_energy_eV": 6.18, "electron_affinity_eV": 3.93, "ionisation_energy_hse06_eV": 6.68, "electron_affinity_hse06_eV": 3.72, "gap_at_face_eV": 2.25, "tensile_surface_stress_averaged_over_directions_N_per_m": 0.4, "outer_atoms_move_out_from_slab_middle_A": {"S": 0.18}}, "ground_state": {"method": "r²SCAN", "program": "dft", "energy_above_hull_meV_per_atom": 0, "magnetic_order": "none"}, "run_times": {"this_property": ["The learned potential PET-OMat, screening and relaxations of candidate slabs, 4 runs (at most 128 atoms): from 53 s (1 face) to 9.4 min (16 faces) on 16 vCPUs (AMD EPYC), summing to 15 min.", "r²SCAN relaxation in a fixed cell, 4 runs (cell with vacuum): from 54 s (32 atoms, 9 k-points, 5 steps) to 19 min (128 atoms, 4 k-points, 8 steps) on 16 vCPUs (AMD EPYC), summing to 32 min.", "r²SCAN single point, 16 runs: from 19 s (32 atoms, 12 k-points, cell with vacuum) to 11 min (144 atoms, 4 k-points, cell with vacuum) on 16 vCPUs, summing to 51 min.", "r²SCAN single point, 6 runs: from 12 s (16 atoms, 48 k-points) to 30 s (32 atoms, 20 k-points) on 4 vCPUs (AMD EPYC), summing to 1.7 min.", "r²SCAN single point (144 atoms, 18 k-points, cell with vacuum): 16 min on 32 vCPUs (AMD EPYC).", "r²SCAN single point with band energies, 2 runs (cell with vacuum): 94 s (48 atoms, 12 k-points, bands at 20 k-points) and 32 min (128 atoms, 4 k-points, bands at 14 k-points) on 16 vCPUs (AMD EPYC).", "r²SCAN single point with band energies, 2 runs (16 atoms, bands at 1 k-point): 9 s (24 k-points) and 12 s (36 k-points) on 4 vCPUs (AMD EPYC).", "HSE06 single point with band energies (16 atoms, 36 k-points, bands at 1 k-point): 3.2 min on 16 vCPUs (Intel Xeon).", "HSE06 single point (32 atoms, 4 k-points, cell with vacuum): 4.7 min on 16 vCPUs (Intel Xeon).", "HSE06 single point (96 atoms, 2 k-points, cell with vacuum): 27 min on 32 vCPUs (Intel Xeon).", "Together these used 61 vCPU-hours.", "These runs were for 6 cuts of its faces together."]}}